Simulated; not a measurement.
{"formula": "Hf2V4Ga3N3", "space_group": "C2/c", "property": "orbital make-up of the electronic states", "method": {"name": "r²SCAN, with Löwdin's projections of the states", "program": "our DFT code", "known_error": "In our tests on 61 crystals, our DFT code and VASP agreed within 0.05 eV on a centre and 1 point on a share nine times in ten, but another choice of orbitals often changes a share by 10 to 60% of itself, and typically moves a centre by 0.1 eV, or by 0.3 for an early metal's d and 0.7 for a metal's p."}, "notes": ["Our DFT code projects the states on free atoms' orbitals, made orthogonal by Löwdin's method, and our own script averages over energy, so counts and shares are approximate.", "A shell's centre is the mean energy of the middle 80% of its filled states, over all its element's atoms, and its marks are the means around their 10% and 90% points. Its count includes its share of the bonds, so a formally empty shell has one too.", "What a shell has below the lowest energy that is counted, as in the 2s bands of N, O and F, is left out, so its count can be short.", "Energies are from the Fermi level, and states are counted down to −12 eV, or −17 for Ga 4s. A shell may have gaps between its marks, so its centre is a mean and needn't be a level. Weight in a distant band can pull a mark far out, and the centre too.", "Densities of states are of both spins, and are converged to about 5%, except beside narrow peaks and in dips. Those at the Fermi level are averaged over about 0.1 eV, so beside a steep edge they take in its tail.", "The rest of the states lies in shells that aren't named, such as most elements' outer s, or in no orbital, as between the atoms. Most metals' empty p shells aren't projected on, so their neighbours' counts and shares take in part of that weight.", "These states are calculated without spin–orbit coupling, which would split Hf 5d."], "caution": "The crystal's structure or ground state is in some doubt; see the notes after the results.", "values": {"filled_shells": {"Hf 5d": {"electrons_per_atom": 2.7, "centre_eV": -3.43, "lower_mark_eV": -7.0, "upper_mark_eV": -0.6}, "V 3d": {"electrons_per_atom": 3.8, "centre_eV": -2.3, "lower_mark_eV": -6.2, "upper_mark_eV": -0.3}, "Ga 4s": {"electrons_per_atom": 1.0, "centre_eV": -7.24, "lower_mark_eV": -10.2, "upper_mark_eV": -3.3}, "Ga 4p": {"electrons_per_atom": 2.4, "centre_eV": -3.64, "lower_mark_eV": -8.1, "upper_mark_eV": -1.4}, "N 2p": {"electrons_per_atom": 4.1, "centre_eV": -5.95, "lower_mark_eV": -7.2, "upper_mark_eV": -4.3}}, "states_at_the_fermi_level_per_eV_per_atom": 0.41, "mean_states_per_eV_per_atom_in_ranges_from_the_fermi_level": {"−1.5 to 0 eV": 0.49, "−0.3 to 0 eV": 0.49, "0 to 0.3 eV": 0.33, "0 to 1.5 eV": 0.5}, "shares_at_the_fermi_level_percent": {"V 3d": 72, "Hf 5d": 13, "Ga 4p": 7, "N 2p": 4, "Ga 4s": 2, "the rest": 3}, "states_at_the_fermi_level_per_eV_per_atom_of_its_element": {"Hf 5d": 0.32, "V 3d": 0.89, "Ga 4s": 0.026, "Ga 4p": 0.11, "N 2p": 0.073}}, "structure": {"cell": {"a": 9.081, "b": 5.259, "c": 13.169, "beta": 103.22}, "sites": [["Hf", "8f", 0.0465, 0.0825, 0.8915], ["V", "8f", 0.11, 0.4196, 0.0774], ["V", "8f", 0.2225, 0.4166, 0.4226], ["Ga", "4e", 0, 0.4706, 0.25], ["Ga", "8f", 0.2233, 0.1406, 0.2501], ["N", "4c", 0.25, 0.25, 0], ["N", "8f", 0.0799, 0.2399, 0.4998]], "relaxed_in": "r²SCAN", "starting_structure": "a calculated one from the Open Quantum Materials Database"}, "ground_state": {"method": "r²SCAN", "program": "our DFT code", "energy_above_hull_meV_per_atom": 0, "magnetic_order": "antiferromagnetic"}, "notes_on_the_results": {"notes": ["Within 1.5 eV of the Fermi level the density of states, per eV and atom and averaged over about 0.1 eV, is highest (0.72) at −0.55 eV. It stays above half of that from −0.93 to +0.03 eV. Within 1.5 eV of the Fermi level it is lowest (0.28) at +0.10 eV.", "The remaining notes are on the crystal's structure and ground state.", "Only some starts reach its moments, and DFT often gives such a metal moments that the real one lacks, so this one's may not be real."]}, "run_times": {"this_property": ["Our DFT code, r²SCAN single point with density of states (24 atoms, 192 k-points, 1,125-point k-mesh for the density of states, spin-polarised): 20 min on 16 vCPUs (Intel Xeon)."]}}